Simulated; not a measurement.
{"formula": "CaLa2S2F4", "space_group": "I4/mmm", "property": "Seebeck coefficient against doping and temperature", "of": {"carriers": "holes"}, "method": {"name": "Boltzmann equation at a constant relaxation time, on r²SCAN's bands with spin–orbit coupling", "program": "The DFT code and BoltzTraP2 26.3.1", "known_error": "In our only tests with gaps over 1 eV in r²SCAN, on three oxides and TiCoSb, whose gaps reach 2.2 eV, it fell short of all 14 measured coefficients, typically by a third. Our checks add no k-points between the lines that a note describes, so a value can occasionally be off by several times what they show, above all where many bands cross near an edge, as in a supercell."}, "notes": ["Each mass is that of one parabolic band with as many holes and the same conductivity or Seebeck coefficient.", "While one sign of carrier conducts, the coefficient depends on how the relaxation time changes with energy, and not on its length. The second set of values has scattering in proportion to the density of states, which in doped crystals missed measurements by more, nearly always falling short, and sometimes had the wrong sign.", "Doping only moves the Fermi level in the static crystal's bands, which is crude at 10²¹ per cm³. Phonon drag and polarons are left out, and whether the crystal can be so doped or so heated isn't calculated.", "The remaining notes are on the crystal's structure and ground state.", "The gap in r²SCAN is typically 20 to 30% too narrow, by our tests."], "caution": "Some of these results are doubtful; see the notes after them.", "structure": {"cell": {"a": 3.995, "c": 19.458}, "sites": [["Ca", "2a", 0, 0, 0], ["La", "4e", 0, 0, 0.3482], ["S", "4e", 0, 0, 0.1956], ["F", "8g", 0, 0.5, 0.0675]], "relaxed_in": "r²SCAN", "starting_structure": "a calculated one, made by putting other elements into a structure from the Materials Project or the Crystallography Open Database and relaxing it with the learned potential PET-OMat"}, "values": {"net_doping_per_cm3": [1e+18, 1e+19, 1e+20, 1e+21], "seebeck_coefficient_microvolt_per_K": {"300 K": [540, 344, 167, 77], "600 K": [685, 487, 298, 155], "900 K": [772, 574, 380, 208]}, "seebeck_coefficient_with_scattering_by_density_of_states_microvolt_per_K": {"300 K": [487, 289, 96, -8], "600 K": [586, 388, 195, 62], "900 K": [666, 468, 274, 122]}, "seebeck_coefficient_by_axis_microvolt_per_K": {"a": {"300 K": [539, 343, 166, 77], "600 K": [683, 486, 297, 156], "900 K": [773, 575, 380, 209]}, "c": {"300 K": [null, 647, 412, 94], "600 K": [756, 556, 352, 118], "900 K": [749, 550, 350, 133]}}, "conductivity_over_relaxation_time_1e18_per_ohm_m_s": {"300 K": [0.03, 0.3, 2.6, 14], "600 K": [0.019, 0.19, 1.8, 13], "900 K": [0.015, 0.15, 1.5, 13]}, "conductivity_over_relaxation_time_by_axis_1e18_per_ohm_m_s": {"a": {"300 K": [0.046, 0.45, 3.9, 21], "600 K": [0.028, 0.28, 2.6, 20], "900 K": [0.022, 0.22, 2.2, 20]}, "c": {"300 K": [null, 0.0035, 0.056, 1.6], "600 K": [0.0009, 0.0091, 0.095, 1.0], "900 K": [0.0008, 0.008, 0.08, 0.72]}}, "fermi_level_below_the_valence_band_top_eV": {"300 K": [-0.11, -0.05, 0.03, 0.14], "600 K": [-0.28, -0.16, -0.04, 0.11], "900 K": [-0.49, -0.31, -0.13, 0.07]}, "conductivity_mass_in_electron_masses": {"300 K": [0.92, 0.94, 1.1, 2.0], "600 K": [1.5, 1.5, 1.6, 2.1], "900 K": [1.9, 1.9, 1.9, 2.1]}, "seebeck_mass_in_electron_masses": {"300 K": [1.4, 1.4, 1.5, 2.7], "600 K": [2.2, 2.2, 2.3, 3.2], "900 K": [2.9, 2.9, 3.0, 3.4]}, "highest_power_factor_over_relaxation_time_1e10_W_per_m_K2_s": {"300 K": 8.6, "600 K": 32, "900 K": 57}, "doping_at_that_power_factor_per_cm3": {"300 K": 6e+20, "600 K": 1e+21, "900 K": 1e+21}, "seebeck_coefficient_at_that_power_factor_microvolt_per_K": {"300 K": 92, "600 K": 155, "900 K": 208}, "with_a_coefficient_of_at_least_100_microvolt_per_K": {"highest_power_factor_over_relaxation_time_1e10_W_per_m_K2_s": {"300 K": 8.6}, "doping_at_that_power_factor_per_cm3": {"300 K": 4e+20}, "seebeck_coefficient_at_that_power_factor_microvolt_per_K": {"300 K": 101}}, "gap_of_these_bands_eV": 2.1}, "ground_state": {"method": "r²SCAN", "program": "dft", "energy_above_hull_meV_per_atom": 5, "magnetic_order": "none"}, "notes_on_the_results": {"notes": ["The bands have a gap of 2.10 eV, against a gap of 2.15 eV without spin–orbit coupling. r²SCAN puts empty f bands too low and filled ones too high, so these results would be unreliable if the narrow f bands of La lay near a band edge, which this calculation doesn't tell.", "Within 0.3 eV of their top, the valence bands have maxima at the zone-boundary point k = (0, 0, 1) (one valley), at Γ (one valley, 0.08 eV lower) and at Γ (one valley, 0.24 eV lower). Here k is in the reciprocal axes of the conventional cell. Valleys with a barrier of under 15 meV between them count as one. Where two bands cross, the interpolation can make the crossing look like a valley.", "The sums count the calculated bands' states within 1.2 eV of the band edges, with BoltzTraP2's limit on the Fermi function's argument (fd._FD_XMAX) set to 60. For the second set, our script finds the mean squared velocity at each energy in bins of 0.005 meV, on up to eight randomly shifted k-meshes.", "BoltzTraP2 interpolated the bands from 409 k-points that symmetry leaves distinct, and misses further points near the edges by about 1 meV. The crystal's lattice planes lie up to 9.7 Å apart, so each k-point near a band edge was put on a line of 16 across the zone, at right angles to those planes. As a check, the sums were repeated with lines of half as many, and with a Fourier series that is smoother from one line to the next, each time with other random shifts. That changes the given tables of Seebeck coefficients and conductivities by 5% or less, with a coefficient's size taken as at least 86 μV/K and at most 500. Any that it changes by over 5%, or doesn't give, is null, as is an axis's coefficient wherever its conductivity is. So is any mass or power factor that rests on one, or itself changes by over 10%, or whose best doping isn't settled.", "The values without an axis are for grains of all orientations side by side. It can conduct under 5% as well along c as it does at best, so the coefficient there is of little use.", "The highest power factor is sought among the dopings of 10¹⁷ to 10²¹ per cm³ that give the coefficient the carriers' own sign, and leave the Fermi level within 0.5 eV of the gap. At 600 and 900 K it is still rising at one of those limits. At 300 K its coefficient is under 100 μV/K in size, so the carriers' own conduction of heat would leave a poor thermoelectric."]}, "run_times": {"this_property": ["r²SCAN+SOC single point with band energies, 3 runs (9 atoms, 64 k-points): from 8 s (bands at 35 k-points) to 9 s (bands at 73 k-points) on 16 vCPUs (AMD EPYC), summing to 25 s.", "r²SCAN+SOC single point with band energies, 2 runs (9 atoms, 64 k-points, bands at 147 k-points): 95 s to 2.0 min each on 4 vCPUs (Intel Xeon).", "BoltzTraP2, band interpolation and Boltzmann transport, 3 runs (9 atoms, 6 bands): from 12 s (409 irreducible k-points) to 13 s (225 irreducible k-points) on 4 vCPUs (AMD EPYC), summing to 38 s.", "BoltzTraP2, band interpolation and search for valleys (9 atoms, 6 bands, 121 irreducible k-points): 4 s on 4 vCPUs (AMD EPYC).", "Together these used 24 vCPU-minutes."]}}